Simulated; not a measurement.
{"formula": "HfNi12Al3", "space_group": "P4/mmm", "property": "magnetocrystalline anisotropy and orbital moments", "method": {"name": "r²SCAN with spin–orbit coupling, in the projected form, by second variation, summed by tetrahedra, without the spins' canting", "program": "dft", "known_error": "On 20 ferromagnetic metals in our tests, given their measured structures and orders, it had the measured easy direction for 16 and the anisotropy constant within a factor of two for 10, but another order can reverse its sign. r²SCAN has no unique form for spins that can tilt. On 60 random magnets with small cells, in the DFT code but with smearing, older PAW data and coarser k-meshes, the spin–orbit part in its multicollinear form, which we trust less, differed from the projected form's by a median of 21%, and had the other sign for 6."}, "notes": ["These values belong to the calculated collinear order, which may well not be the real one, and another order would have others.", "With so heavy an element, second variation can be a third off a self-consistent result.", "The anisotropy is for 0 K, and includes the dipolar energy. We haven't tested the orbital moments against measurements.", "An element's sites are numbered as they come in the structure.", "The remaining notes are on the crystal's structure and ground state.", "r²SCAN can give a metal moments that are too large, or that the real one lacks, and can choose the wrong order."], "caution": "The crystal's structure or ground state is in some doubt; see the notes after the results.", "structure": {"cell": {"a": 3.589, "c": 14.118}, "sites": [["Hf", "1a", 0, 0, 0], ["Ni", "1c", 0.5, 0.5, 0], ["Ni", "1d", 0.5, 0.5, 0.5], ["Ni", "2h", 0.5, 0.5, 0.2559], ["Ni", "4i", 0, 0.5, 0.1347], ["Ni", "4i", 0, 0.5, 0.3776], ["Al", "1b", 0, 0, 0.5], ["Al", "2g", 0, 0, 0.2565]], "relaxed_in": "r²SCAN", "starting_structure": "a calculated one from the Materials Project"}, "values": {"anisotropy_constant_MJ_per_m3": -0.11, "anisotropy_energy_meV_per_magnetic_atom": -0.018, "easy_plane_at_right_angles_to": "c", "direction_is_clear_of_the_k_point_error": true, "spin_magnetisation_T": 0.16, "orbital_moments_μB": {"spins along c": {"Hf": -0.003, "Ni2": 0.021, "Ni3": 0.017, "Ni4": 0.012, "Ni5": 0.022}, "spins along a": {"Hf": -0.003, "Ni2": 0.023, "Ni3": 0.024, "Ni4": 0.009, "Ni5": 0.019}}}, "ground_state": {"method": "r²SCAN", "program": "dft", "energy_above_hull_meV_per_atom": 7, "magnetic_order": "ferromagnetic", "kind_of_order_is_decided_in_this_method": false}, "notes_on_the_results": {"notes": ["Spin–orbit coupling is added to the collinear state by second variation. In r²SCAN the spin moments within atomic spheres are Hf −0.04, Ni2 0.38, Ni3 0.35, Ni4 0.17, Ni5 0.35, Al1 −0.03 μB.", "The spins lie in the plane at right angles to c. Along c they cost 0.0178 meV per magnetic atom more, so K = −0.110 MJ/m³, to within about 0.025 from the k-points and how they are summed.", "In meV per magnetic atom, the energy along a less that along c is made of −0.0094 from spin–orbit coupling in second variation with smearing, −0.0081 from removing the smearing and −0.0003 from the dipolar fields between the atoms (without a sample's shape). Half the change in each element's spin–orbit energy is Hf −0.0059, Ni −0.0020, Al −0.0001. That splits what two elements cause together equally between them, and would add up to the first part if second order were exact. The shares leave out what removing the smearing adds, so they are at best a rough guide to which element causes the anisotropy.", "Orbital moments are means over a site's atoms, projected on orthogonalised (Löwdin) atomic orbitals, in second variation, and positive where parallel to the atom's spin.", "The anisotropy field 2|K|/M would be 1.71 T, but no field, magnetic hardness or energy product is given as a value where μ₀M is under 0.2 T.", "The dipolar part is summed over the spin density of the run without spin–orbit coupling. It leaves out each atom's field on itself, taking an atom to be all the points that lie nearest to it.", "In its projected form, r²SCAN sees the spin density only along the direction that is being tested, so a tilt of the spins away from that direction has no exchange field. Symmetry lets the spins cant when they lie along some of these directions. The projected form leaves out the energy of that canting, which can exceed the whole anisotropy, and reverse its sign.", "The finest k-mesh has 2,904 points. The directions' energies are summed on it by tetrahedra, which have no smearing but converge more slowly with the k-mesh. The density, the spin and orbital moments and the elements' shares have a Gaussian smearing of 0.1 eV. The PAW data and the cutoff, of 528 eV, are the defaults of the DFT code.", "The remaining notes are on the crystal's structure and ground state.", "The magnetic order is undecided, since the lowest states are too close to rank with confidence."]}, "run_times": {"this_property": ["r²SCAN single point (16 atoms, 363 k-points, spin-polarised): 47 s on 8 vCPUs (Intel Xeon).", "NumPy and SciPy, dipolar sum over the spin density: 9 s on 8 vCPUs (Intel Xeon).", "r²SCAN single point with force-theorem magnetic anisotropy, continued from the converged state (16 atoms, 363 k-points, 2,904-point k-mesh for the non-self-consistent bands, spin-polarised): 8.6 min on 8 vCPUs (Intel Xeon).", "Together these used 77 vCPU-minutes."]}}